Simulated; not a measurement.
{"series": "The resistance that guests add to the (101)[010] symmetric tilt boundary of CuAl2 (θ phase)", "what_changes": "the guest", "about": "These values are gathered from the members' own records, and the series may have further members that aren't given here. A pair of members is compared in the methods that have both. The methods disagree on it if two put it in opposite orders, each by more than any stated margin, and it's otherwise too close to tell if one is within that margin. Signs are counted likewise. A percentage is null where the mean size is within the margin. Agreement between methods doesn't show that they're right.", "quantities": [{"quantity": "the added specific resistance at 1.08 guests per nm², in fΩ m²", "methods_and_checks": [{"for": ["Ag in place of Al", "Ag in place of Cu", "Al in place of Cu", "B as an interstitial", "C as an interstitial", "Cl in place of Al", "Cl in place of Cu", "Co in place of Cu", "Cu in place of Al", "F as an interstitial", "H as an interstitial", "Mg in place of Al", "Mg in place of Cu", "Mo in place of Al", "Mo in place of Cu", "N as an interstitial", "Ni in place of Al", "Ni in place of Cu", "O as an interstitial", "P in place of Al", "P in place of Cu", "Ru in place of Al", "Ru in place of Cu", "S in place of Al", "S in place of Cu", "Si in place of Al", "Si in place of Cu", "Sn in place of Al", "Sn in place of Cu", "Ta in place of Al", "Ta in place of Cu", "Ti in place of Al", "Ti in place of Cu", "W in place of Al", "W in place of Cu", "Zn in place of Al", "Zn in place of Cu"], "about": "Landauer transmission from plane-wave DFT, in r²SCAN, PBEsol and LAK (the meta-GGA of Lebeda, Aschebrock and Kümmel), across one flat, ordered boundary that r²SCAN relaxed from potentials' proposals. The resistance leaves out the perfect crystals' ballistic one. We found no usable measurement of what a known amount of an impurity adds to a boundary's resistance. On elemental metals' clean boundaries this method missed its lab check, as in earlier studies, since real polycrystals resisted up to several times as much. The guests are an ordered array, relaxed from the lowest site that a dilute search found."}, {"for": ["Co in place of Al", "Mn in place of Al", "Mn in place of Cu"], "about": "The resistance leaves out the perfect crystals' ballistic one. We found no usable measurement of what a known amount of an impurity adds to a boundary's resistance. On elemental metals' clean boundaries this method missed its lab check, as in earlier studies, since real polycrystals resisted up to several times as much. The guests are an ordered array, relaxed from the lowest site that a dilute search found."}], "members": [{"member": "Ag in place of Al", "note": "The clean boundary has 0.669 fΩ m² in r²SCAN. In r²SCAN and PBEsol and LAK this cell or the clean one lacks the second, refined self-consistent run, so their difference is less sure.", "r²SCAN": -0.022, "PBEsol": -0.029, "LAK": -0.017}, {"member": "Ag in place of Cu", "note": "The clean boundary has 0.669 fΩ m² in r²SCAN. In r²SCAN and PBEsol and LAK this cell or the clean one lacks the second, refined self-consistent run, so their difference is less sure.", "r²SCAN": -0.008, "PBEsol": -0.012, "LAK": -0.006}, {"member": "Al in place of Cu", "note": "The clean boundary has 0.669 fΩ m² in r²SCAN. In r²SCAN the guest hardly binds to this boundary, if at all, so it wouldn't gather there. Its site lies 0.0 Å from the plane. In r²SCAN and PBEsol and LAK this cell or the clean one lacks the second, refined self-consistent run, so their difference is less sure.", "r²SCAN": 0.034, "PBEsol": 0.03, "LAK": 0.039}, {"member": "B as an interstitial", "note": "The clean boundary has 0.669 fΩ m² in r²SCAN. In r²SCAN and PBEsol and LAK this cell or the clean one lacks the second, refined self-consistent run, so their difference is less sure.", "r²SCAN": 0.066, "PBEsol": 0.054, "LAK": 0.075}, {"member": "C as an interstitial", "note": "The clean boundary has 0.67 fΩ m² in r²SCAN. ", "r²SCAN": 0.049, "PBEsol": 0.024, "LAK": 0.06}, {"member": "Cl in place of Al", "note": "The clean boundary has 0.669 fΩ m² in r²SCAN. In r²SCAN and PBEsol and LAK this cell or the clean one lacks the second, refined self-consistent run, so their difference is less sure.", "r²SCAN": 0.092, "PBEsol": 0.067, "LAK": 0.106}, {"member": "Cl in place of Cu", "note": "The clean boundary has 0.67 fΩ m² in r²SCAN. ", "r²SCAN": 0.198, "PBEsol": 0.159, "LAK": 0.217}, {"member": "Co in place of Al", "r²SCAN": 0.064, "PBEsol": 0.047, "LDA": 0.043}, {"member": "Co in place of Cu", "note": "The clean boundary has 0.669 fΩ m² in r²SCAN. In r²SCAN and PBEsol and LAK this cell or the clean one lacks the second, refined self-consistent run, so their difference is less sure.", "r²SCAN": 0.055, "PBEsol": 0.045, "LAK": 0.062}, {"member": "Cu in place of Al", "note": "The clean boundary has 0.669 fΩ m² in r²SCAN. In r²SCAN and PBEsol and LAK this cell or the clean one lacks the second, refined self-consistent run, so their difference is less sure.", "r²SCAN": -0.024, "PBEsol": -0.032, "LAK": -0.018}, {"member": "F as an interstitial", "note": "The clean boundary has 0.669 fΩ m² in r²SCAN. In r²SCAN and PBEsol and LAK this cell or the clean one lacks the second, refined self-consistent run, so their difference is less sure.", "r²SCAN": 0.095, "PBEsol": 0.075, "LAK": 0.104}, {"member": "H as an interstitial", "note": "The clean boundary has 0.67 fΩ m² in r²SCAN. ", "r²SCAN": 0.055, "PBEsol": 0.048, "LAK": 0.06}, {"member": "Mg in place of Al", "note": "The clean boundary has 0.669 fΩ m² in r²SCAN. In r²SCAN and PBEsol and LAK this cell or the clean one lacks the second, refined self-consistent run, so their difference is less sure.", "r²SCAN": 0.026, "PBEsol": 0.02, "LAK": 0.03}, {"member": "Mg in place of Cu", "note": "The clean boundary has 0.669 fΩ m² in r²SCAN. In r²SCAN and PBEsol and LAK this cell or the clean one lacks the second, refined self-consistent run, so their difference is less sure.", "r²SCAN": 0.049, "PBEsol": 0.03, "LAK": 0.061}, {"member": "Mn in place of Al", "r²SCAN": 0.053, "PBEsol": 0.059, "LDA": 0.06}, {"member": "Mn in place of Cu", "r²SCAN": 0.09, "PBEsol": 0.119, "LDA": 0.131}, {"member": "Mo in place of Al", "note": "The clean boundary has 0.669 fΩ m² in r²SCAN. In r²SCAN and PBEsol and LAK this cell or the clean one lacks the second, refined self-consistent run, so their difference is less sure.", "r²SCAN": 0.193, "PBEsol": 0.173, "LAK": 0.2}, {"member": "Mo in place of Cu", "note": "The clean boundary has 0.669 fΩ m² in r²SCAN. In r²SCAN and PBEsol and LAK this cell or the clean one lacks the second, refined self-consistent run, so their difference is less sure.", "r²SCAN": 0.283, "PBEsol": 0.256, "LAK": 0.297}, {"member": "N as an interstitial", "note": "The clean boundary has 0.669 fΩ m² in r²SCAN. In r²SCAN and PBEsol and LAK this cell or the clean one lacks the second, refined self-consistent run, so their difference is less sure.", "r²SCAN": 0.054, "PBEsol": 0.034, "LAK": 0.064}, {"member": "Ni in place of Al", "note": "The clean boundary has 0.669 fΩ m² in r²SCAN. In r²SCAN and PBEsol and LAK this cell or the clean one lacks the second, refined self-consistent run, so their difference is less sure.", "r²SCAN": -0.029, "PBEsol": -0.039, "LAK": -0.019}, {"member": "Ni in place of Cu", "note": "The clean boundary has 0.669 fΩ m² in r²SCAN. In r²SCAN and PBEsol and LAK this cell or the clean one lacks the second, refined self-consistent run, so their difference is less sure.", "r²SCAN": 0.019, "PBEsol": 0.015, "LAK": 0.023}, {"member": "O as an interstitial", "note": "The clean boundary has 0.67 fΩ m² in r²SCAN. ", "r²SCAN": 0.066, "PBEsol": 0.051, "LAK": 0.071}, {"member": "P in place of Al", "note": "The clean boundary has 0.669 fΩ m² in r²SCAN. In r²SCAN and PBEsol and LAK this cell or the clean one lacks the second, refined self-consistent run, so their difference is less sure.", "r²SCAN": 0.107, "PBEsol": 0.09, "LAK": 0.116}, {"member": "P in place of Cu", "note": "The clean boundary has 0.669 fΩ m² in r²SCAN. In r²SCAN the guest hardly binds to this boundary, if at all, so it wouldn't gather there. Its site lies 1.3 Å from the plane. In r²SCAN and PBEsol and LAK this cell or the clean one lacks the second, refined self-consistent run, so their difference is less sure.", "r²SCAN": 0.146, "PBEsol": 0.123, "LAK": 0.159}, {"member": "Ru in place of Al", "note": "The clean boundary has 0.669 fΩ m² in r²SCAN. In r²SCAN and PBEsol and LAK this cell or the clean one lacks the second, refined self-consistent run, so their difference is less sure.", "r²SCAN": 0.112, "PBEsol": 0.093, "LAK": 0.122}, {"member": "Ru in place of Cu", "note": "The clean boundary has 0.669 fΩ m² in r²SCAN. In r²SCAN and PBEsol and LAK this cell or the clean one lacks the second, refined self-consistent run, so their difference is less sure.", "r²SCAN": 0.095, "PBEsol": 0.077, "LAK": 0.103}, {"member": "S in place of Al", "note": "The clean boundary has 0.669 fΩ m² in r²SCAN. In r²SCAN and PBEsol and LAK this cell or the clean one lacks the second, refined self-consistent run, so their difference is less sure.", "r²SCAN": 0.092, "PBEsol": 0.065, "LAK": 0.105}, {"member": "S in place of Cu", "note": "The clean boundary has 0.669 fΩ m² in r²SCAN. In r²SCAN and PBEsol and LAK this cell or the clean one lacks the second, refined self-consistent run, so their difference is less sure.", "r²SCAN": 0.129, "PBEsol": 0.107, "LAK": 0.145}, {"member": "Si in place of Al", "note": "The clean boundary has 0.669 fΩ m² in r²SCAN. In r²SCAN and PBEsol and LAK this cell or the clean one lacks the second, refined self-consistent run, so their difference is less sure.", "r²SCAN": 0.033, "PBEsol": 0.029, "LAK": 0.035}, {"member": "Si in place of Cu", "note": "The clean boundary has 0.669 fΩ m² in r²SCAN. In r²SCAN the guest hardly binds to this boundary, if at all, so it wouldn't gather there. Its site lies 0.0 Å from the plane. In r²SCAN and PBEsol and LAK this cell or the clean one lacks the second, refined self-consistent run, so their difference is less sure.", "r²SCAN": 0.072, "PBEsol": 0.066, "LAK": 0.08}, {"member": "Sn in place of Al", "note": "The clean boundary has 0.669 fΩ m² in r²SCAN. In r²SCAN and PBEsol and LAK this cell or the clean one lacks the second, refined self-consistent run, so their difference is less sure.", "r²SCAN": 0.028, "PBEsol": 0.021, "LAK": 0.03}, {"member": "Sn in place of Cu", "note": "The clean boundary has 0.669 fΩ m² in r²SCAN. In r²SCAN and PBEsol and LAK this cell or the clean one lacks the second, refined self-consistent run, so their difference is less sure.", "r²SCAN": 0.119, "PBEsol": 0.093, "LAK": 0.128}, {"member": "Ta in place of Al", "note": "The clean boundary has 0.669 fΩ m² in r²SCAN. In r²SCAN and PBEsol and LAK this cell or the clean one lacks the second, refined self-consistent run, so their difference is less sure.", "r²SCAN": 0.156, "PBEsol": 0.135, "LAK": 0.163}, {"member": "Ta in place of Cu", "note": "The clean boundary has 0.669 fΩ m² in r²SCAN. In r²SCAN and PBEsol and LAK this cell or the clean one lacks the second, refined self-consistent run, so their difference is less sure.", "r²SCAN": 0.237, "PBEsol": 0.206, "LAK": 0.249}, {"member": "Ti in place of Al", "note": "The clean boundary has 0.669 fΩ m² in r²SCAN. In r²SCAN and PBEsol and LAK this cell or the clean one lacks the second, refined self-consistent run, so their difference is less sure.", "r²SCAN": 0.139, "PBEsol": 0.124, "LAK": 0.147}, {"member": "Ti in place of Cu", "note": "The clean boundary has 0.669 fΩ m² in r²SCAN. In r²SCAN and PBEsol and LAK this cell or the clean one lacks the second, refined self-consistent run, so their difference is less sure.", "r²SCAN": 0.19, "PBEsol": 0.166, "LAK": 0.202}, {"member": "W in place of Al", "note": "The clean boundary has 0.669 fΩ m² in r²SCAN. In r²SCAN and PBEsol and LAK this cell or the clean one lacks the second, refined self-consistent run, so their difference is less sure.", "r²SCAN": 0.188, "PBEsol": 0.166, "LAK": 0.197}, {"member": "W in place of Cu", "note": "The clean boundary has 0.669 fΩ m² in r²SCAN. In r²SCAN and PBEsol and LAK this cell or the clean one lacks the second, refined self-consistent run, so their difference is less sure.", "r²SCAN": 0.237, "PBEsol": 0.21, "LAK": 0.253}, {"member": "Zn in place of Al", "note": "The clean boundary has 0.669 fΩ m² in r²SCAN. In r²SCAN and PBEsol and LAK this cell or the clean one lacks the second, refined self-consistent run, so their difference is less sure.", "r²SCAN": -0.015, "PBEsol": -0.018, "LAK": -0.013}, {"member": "Zn in place of Cu", "note": "The clean boundary has 0.669 fΩ m² in r²SCAN. In r²SCAN the guest hardly binds to this boundary, if at all, so it wouldn't gather there. Its site lies 0.0 Å from the plane. In r²SCAN and PBEsol and LAK this cell or the clean one lacks the second, refined self-consistent run, so their difference is less sure.", "r²SCAN": 0.019, "PBEsol": 0.016, "LAK": 0.02}], "agreement": {"margin": 0.02, "PBEsol against r²SCAN": {"on_each_member's_sign": {"agree": 35, "disagree": 0, "too_close_to_tell": 5}, "on_each_pair's_order": {"agree": 623, "disagree": 2, "too_close_to_tell": 155}, "mean_difference": -0.0145, "mean_absolute_difference_as_percent_of_the_mean_size": 17.4, "mean_absolute_difference_in_changes_between_members_as_percent_of_their_mean_size": 14.8}, "LAK against r²SCAN": {"on_each_member's_sign": {"agree": 30, "disagree": 0, "too_close_to_tell": 7}, "on_each_pair's_order": {"agree": 573, "disagree": 0, "too_close_to_tell": 93}, "mean_difference": 0.00851, "mean_absolute_difference_as_percent_of_the_mean_size": 8.9, "mean_absolute_difference_in_changes_between_members_as_percent_of_their_mean_size": 5.6}, "LDA against r²SCAN": {"on_each_member's_sign": {"agree": 3, "disagree": 0}, "on_each_pair's_order": {"agree": 2, "disagree": 0, "too_close_to_tell": 1}, "mean_difference": 0.009, "mean_absolute_difference_as_percent_of_the_mean_size": 33.3, "mean_absolute_difference_in_changes_between_members_as_percent_of_their_mean_size": 167.6}}}, {"quantity": "the added specific resistance at 4.34 guests per nm², in fΩ m²", "methods_and_checks": [{"for": ["Ag in place of Al", "Ag in place of Cu", "Al in place of Cu", "B as an interstitial", "C as an interstitial", "Cl in place of Al", "Cl in place of Cu", "Co in place of Cu", "Cu in place of Al", "F as an interstitial", "H as an interstitial", "Mg in place of Al", "Mg in place of Cu", "Mo in place of Al", "Mo in place of Cu", "N as an interstitial", "Ni in place of Al", "Ni in place of Cu", "O as an interstitial", "P in place of Al", "P in place of Cu", "Ru in place of Al", "Ru in place of Cu", "S in place of Al", "S in place of Cu", "Si in place of Al", "Si in place of Cu", "Sn in place of Al", "Sn in place of Cu", "Ta in place of Al", "Ti in place of Al", "W in place of Al", "W in place of Cu", "Zn in place of Al", "Zn in place of Cu"], "about": "Landauer transmission from plane-wave DFT, in r²SCAN, PBEsol and LAK (the meta-GGA of Lebeda, Aschebrock and Kümmel), across one flat, ordered boundary that r²SCAN relaxed from potentials' proposals. The resistance leaves out the perfect crystals' ballistic one. We found no usable measurement of what a known amount of an impurity adds to a boundary's resistance. On elemental metals' clean boundaries this method missed its lab check, as in earlier studies, since real polycrystals resisted up to several times as much. The guests are an ordered array, relaxed from the lowest site that a dilute search found."}, {"for": ["Co in place of Al", "Mn in place of Al", "Mn in place of Cu"], "about": "The resistance leaves out the perfect crystals' ballistic one. We found no usable measurement of what a known amount of an impurity adds to a boundary's resistance. On elemental metals' clean boundaries this method missed its lab check, as in earlier studies, since real polycrystals resisted up to several times as much. The guests are an ordered array, relaxed from the lowest site that a dilute search found."}], "members": [{"member": "Ag in place of Al", "note": "The clean boundary has 0.669 fΩ m² in r²SCAN. In r²SCAN and PBEsol and LAK this cell or the clean one lacks the second, refined self-consistent run, so their difference is less sure.", "r²SCAN": 0.009, "PBEsol": -0.005, "LAK": 0.031}, {"member": "Ag in place of Cu", "note": "The clean boundary has 0.669 fΩ m² in r²SCAN. From its start at the searched site the grains slid by 0.1 Å, and neighbours' distances changed by up to 0.8 Å. So the boundary has changed its form, and the added resistance includes that. In r²SCAN and PBEsol and LAK this cell or the clean one lacks the second, refined self-consistent run, so their difference is less sure.", "r²SCAN": 0.162, "PBEsol": 0.138, "LAK": 0.183}, {"member": "Al in place of Cu", "note": "The clean boundary has 0.669 fΩ m² in r²SCAN. In r²SCAN the guest hardly binds to this boundary, if at all, so it wouldn't gather there. Its site lies 0.0 Å from the plane. From its start at the searched site the grains slid by 0.1 Å, and neighbours' distances changed by up to 0.8 Å. So the boundary has changed its form, and the added resistance includes that. In r²SCAN and PBEsol and LAK this cell or the clean one lacks the second, refined self-consistent run, so their difference is less sure.", "r²SCAN": 0.182, "PBEsol": 0.131, "LAK": 0.205}, {"member": "B as an interstitial", "note": "The clean boundary has 0.669 fΩ m² in r²SCAN. From its start at the searched site the grains slid by 0.5 Å, and neighbours' distances changed by up to 0.3 Å. So the boundary has changed its form, and the added resistance includes that. In r²SCAN and PBEsol and LAK this cell or the clean one lacks the second, refined self-consistent run, so their difference is less sure.", "r²SCAN": 0.262, "PBEsol": 0.247, "LAK": 0.281}, {"member": "C as an interstitial", "note": "The clean boundary has 0.67 fΩ m² in r²SCAN. ", "r²SCAN": 0.441, "PBEsol": 0.376, "LAK": 0.473}, {"member": "Cl in place of Al", "note": "The clean boundary has 0.669 fΩ m² in r²SCAN. In r²SCAN and PBEsol and LAK this cell or the clean one lacks the second, refined self-consistent run, so their difference is less sure.", "r²SCAN": 0.373, "PBEsol": 0.323, "LAK": 0.39}, {"member": "Cl in place of Cu", "note": "The clean boundary has 0.67 fΩ m² in r²SCAN. From its start at the searched site the grains slid by 0.1 Å, and neighbours' distances changed by up to 2.5 Å. So the boundary has changed its form, and the added resistance includes that.", "r²SCAN": 0.289, "PBEsol": 0.246, "LAK": 0.307}, {"member": "Co in place of Al", "r²SCAN": 0.284, "PBEsol": 0.269, "LDA": 0.25}, {"member": "Co in place of Cu", "note": "The clean boundary has 0.669 fΩ m² in r²SCAN. In r²SCAN and PBEsol and LAK this cell or the clean one lacks the second, refined self-consistent run, so their difference is less sure.", "r²SCAN": 0.309, "PBEsol": 0.273, "LAK": 0.332}, {"member": "Cu in place of Al", "note": "The clean boundary has 0.669 fΩ m² in r²SCAN. In r²SCAN and PBEsol and LAK this cell or the clean one lacks the second, refined self-consistent run, so their difference is less sure.", "r²SCAN": -0.066, "PBEsol": -0.092, "LAK": -0.05}, {"member": "F as an interstitial", "note": "The clean boundary has 0.669 fΩ m² in r²SCAN. From its start at the searched site the grains slid by 0.0 Å, and neighbours' distances changed by up to 0.8 Å. So the boundary has changed its form, and the added resistance includes that. In r²SCAN and PBEsol and LAK this cell or the clean one lacks the second, refined self-consistent run, so their difference is less sure.", "r²SCAN": 0.446, "PBEsol": 0.367, "LAK": 0.485}, {"member": "H as an interstitial", "note": "The clean boundary has 0.67 fΩ m² in r²SCAN. ", "r²SCAN": 0.283, "PBEsol": 0.257, "LAK": 0.305}, {"member": "Mg in place of Al", "note": "The clean boundary has 0.669 fΩ m² in r²SCAN. In r²SCAN and PBEsol and LAK this cell or the clean one lacks the second, refined self-consistent run, so their difference is less sure.", "r²SCAN": 0.168, "PBEsol": 0.133, "LAK": 0.184}, {"member": "Mg in place of Cu", "note": "The clean boundary has 0.669 fΩ m² in r²SCAN. From its start at the searched site the grains slid by 1.7 Å, and neighbours' distances changed by up to 1.4 Å. So the boundary has changed its form, and the added resistance includes that. In r²SCAN and PBEsol and LAK this cell or the clean one lacks the second, refined self-consistent run, so their difference is less sure.", "r²SCAN": 0.146, "PBEsol": 0.096, "LAK": 0.175}, {"member": "Mn in place of Al", "r²SCAN": 0.276, "PBEsol": 0.312, "LDA": 0.317}, {"member": "Mn in place of Cu", "r²SCAN": 0.298, "PBEsol": 0.583, "LDA": 0.714}, {"member": "Mo in place of Al", "note": "The clean boundary has 0.669 fΩ m² in r²SCAN. From its start at the searched site the grains slid by 0.4 Å, and neighbours' distances changed by up to 0.5 Å. So the boundary has changed its form, and the added resistance includes that. In r²SCAN and PBEsol and LAK this cell or the clean one lacks the second, refined self-consistent run, so their difference is less sure.", "r²SCAN": 1.17, "PBEsol": 1.12, "LAK": 1.2}, {"member": "Mo in place of Cu", "note": "The clean boundary has 0.669 fΩ m² in r²SCAN. From its start at the searched site the grains slid by 0.5 Å, and neighbours' distances changed by up to 1.2 Å. So the boundary has changed its form, and the added resistance includes that. In r²SCAN and PBEsol and LAK this cell or the clean one lacks the second, refined self-consistent run, so their difference is less sure.", "r²SCAN": 2.02, "PBEsol": 1.91, "LAK": 2.04}, {"member": "N as an interstitial", "note": "The clean boundary has 0.669 fΩ m² in r²SCAN. In r²SCAN and PBEsol and LAK this cell or the clean one lacks the second, refined self-consistent run, so their difference is less sure.", "r²SCAN": 0.276, "PBEsol": 0.221, "LAK": 0.296}, {"member": "Ni in place of Al", "note": "The clean boundary has 0.669 fΩ m² in r²SCAN. The methods differ by more than twofold on what the guest adds, so its size is unsettled. In r²SCAN and PBEsol and LAK this cell or the clean one lacks the second, refined self-consistent run, so their difference is less sure.", "r²SCAN": 0.03, "PBEsol": -0.021, "LAK": 0.06}, {"member": "Ni in place of Cu", "note": "The clean boundary has 0.669 fΩ m² in r²SCAN. In r²SCAN and PBEsol and LAK this cell or the clean one lacks the second, refined self-consistent run, so their difference is less sure.", "r²SCAN": 0.087, "PBEsol": 0.071, "LAK": 0.098}, {"member": "O as an interstitial", "note": "The clean boundary has 0.67 fΩ m² in r²SCAN. ", "r²SCAN": 0.333, "PBEsol": 0.271, "LAK": 0.355}, {"member": "P in place of Al", "note": "The clean boundary has 0.669 fΩ m² in r²SCAN. In r²SCAN and PBEsol and LAK this cell or the clean one lacks the second, refined self-consistent run, so their difference is less sure.", "r²SCAN": 0.495, "PBEsol": 0.427, "LAK": 0.525}, {"member": "P in place of Cu", "note": "The clean boundary has 0.669 fΩ m² in r²SCAN. In r²SCAN the guest hardly binds to this boundary, if at all, so it wouldn't gather there. Its site lies 1.3 Å from the plane. From its start at the searched site the grains slid by 1.3 Å, and neighbours' distances changed by up to 0.7 Å. So the boundary has changed its form, and the added resistance includes that. In r²SCAN and PBEsol and LAK this cell or the clean one lacks the second, refined self-consistent run, so their difference is less sure.", "r²SCAN": 0.374, "PBEsol": 0.323, "LAK": 0.408}, {"member": "Ru in place of Al", "note": "The clean boundary has 0.669 fΩ m² in r²SCAN. In r²SCAN and PBEsol and LAK this cell or the clean one lacks the second, refined self-consistent run, so their difference is less sure.", "r²SCAN": 0.676, "PBEsol": 0.624, "LAK": 0.693}, {"member": "Ru in place of Cu", "note": "The clean boundary has 0.669 fΩ m² in r²SCAN. In r²SCAN and PBEsol and LAK this cell or the clean one lacks the second, refined self-consistent run, so their difference is less sure.", "r²SCAN": 0.794, "PBEsol": 0.704, "LAK": 0.826}, {"member": "S in place of Al", "note": "The clean boundary has 0.669 fΩ m² in r²SCAN. In r²SCAN and PBEsol and LAK this cell or the clean one lacks the second, refined self-consistent run, so their difference is less sure.", "r²SCAN": 0.762, "PBEsol": 0.661, "LAK": 0.822}, {"member": "S in place of Cu", "note": "The clean boundary has 0.669 fΩ m² in r²SCAN. From its start at the searched site the grains slid by 1.5 Å, and neighbours' distances changed by up to 1.7 Å. So the boundary has changed its form, and the added resistance includes that. In r²SCAN and PBEsol and LAK this cell or the clean one lacks the second, refined self-consistent run, so their difference is less sure.", "r²SCAN": 0.948, "PBEsol": 0.787, "LAK": 1.03}, {"member": "Si in place of Al", "note": "The clean boundary has 0.669 fΩ m² in r²SCAN. In r²SCAN and PBEsol and LAK this cell or the clean one lacks the second, refined self-consistent run, so their difference is less sure.", "r²SCAN": 0.125, "PBEsol": 0.107, "LAK": 0.135}, {"member": "Si in place of Cu", "note": "The clean boundary has 0.669 fΩ m² in r²SCAN. In r²SCAN the guest hardly binds to this boundary, if at all, so it wouldn't gather there. Its site lies 0.0 Å from the plane. In r²SCAN and PBEsol and LAK this cell or the clean one lacks the second, refined self-consistent run, so their difference is less sure.", "r²SCAN": 0.203, "PBEsol": 0.181, "LAK": 0.232}, {"member": "Sn in place of Al", "note": "The clean boundary has 0.669 fΩ m² in r²SCAN. In r²SCAN and PBEsol and LAK this cell or the clean one lacks the second, refined self-consistent run, so their difference is less sure.", "r²SCAN": 0.088, "PBEsol": 0.068, "LAK": 0.093}, {"member": "Sn in place of Cu", "note": "The clean boundary has 0.669 fΩ m² in r²SCAN. From its start at the searched site the grains slid by 0.2 Å, and neighbours' distances changed by up to 0.8 Å. So the boundary has changed its form, and the added resistance includes that. In r²SCAN and PBEsol and LAK this cell or the clean one lacks the second, refined self-consistent run, so their difference is less sure.", "r²SCAN": 0.337, "PBEsol": 0.253, "LAK": 0.378}, {"member": "Ta in place of Al", "note": "The clean boundary has 0.669 fΩ m² in r²SCAN. In r²SCAN and PBEsol and LAK this cell or the clean one lacks the second, refined self-consistent run, so their difference is less sure.", "r²SCAN": 0.75, "PBEsol": 0.679, "LAK": 0.769}, {"member": "Ti in place of Al", "note": "The clean boundary has 0.669 fΩ m² in r²SCAN. In r²SCAN and PBEsol and LAK this cell or the clean one lacks the second, refined self-consistent run, so their difference is less sure.", "r²SCAN": 0.657, "PBEsol": 0.603, "LAK": 0.674}, {"member": "W in place of Al", "note": "The clean boundary has 0.669 fΩ m² in r²SCAN. In r²SCAN and PBEsol and LAK this cell or the clean one lacks the second, refined self-consistent run, so their difference is less sure.", "r²SCAN": 1.09, "PBEsol": 1.06, "LAK": 1.11}, {"member": "W in place of Cu", "note": "The clean boundary has 0.669 fΩ m² in r²SCAN. From its start at the searched site the grains slid by 0.0 Å, and neighbours' distances changed by up to 0.7 Å. So the boundary has changed its form, and the added resistance includes that. In r²SCAN and PBEsol and LAK this cell or the clean one lacks the second, refined self-consistent run, so their difference is less sure.", "r²SCAN": 1.79, "PBEsol": 1.58, "LAK": 1.84}, {"member": "Zn in place of Al", "note": "The clean boundary has 0.669 fΩ m² in r²SCAN. In r²SCAN and PBEsol and LAK this cell or the clean one lacks the second, refined self-consistent run, so their difference is less sure.", "r²SCAN": -0.07, "PBEsol": -0.072, "LAK": -0.063}, {"member": "Zn in place of Cu", "note": "The clean boundary has 0.669 fΩ m² in r²SCAN. In r²SCAN the guest hardly binds to this boundary, if at all, so it wouldn't gather there. Its site lies 0.0 Å from the plane. In r²SCAN and PBEsol and LAK this cell or the clean one lacks the second, refined self-consistent run, so their difference is less sure.", "r²SCAN": 0.061, "PBEsol": 0.051, "LAK": 0.066}], "agreement": {"margin": 0.02, "PBEsol against r²SCAN": {"on_each_member's_sign": {"agree": 36, "disagree": 1, "too_close_to_tell": 1}, "on_each_pair's_order": {"agree": 646, "disagree": 10, "too_close_to_tell": 47}, "mean_difference": -0.042, "mean_absolute_difference_as_percent_of_the_mean_size": 13.1, "mean_absolute_difference_in_changes_between_members_as_percent_of_their_mean_size": 13.1}, "LAK against r²SCAN": {"on_each_member's_sign": {"agree": 34, "disagree": 0, "too_close_to_tell": 1}, "on_each_pair's_order": {"agree": 575, "disagree": 0, "too_close_to_tell": 20}, "mean_difference": 0.0254, "mean_absolute_difference_as_percent_of_the_mean_size": 5.5, "mean_absolute_difference_in_changes_between_members_as_percent_of_their_mean_size": 3.2}, "LDA against r²SCAN": {"on_each_member's_sign": {"agree": 3, "disagree": 0}, "on_each_pair's_order": {"agree": 1, "disagree": 0, "too_close_to_tell": 2}, "mean_difference": 0.141, "mean_absolute_difference_as_percent_of_the_mean_size": 57.2, "mean_absolute_difference_in_changes_between_members_as_percent_of_their_mean_size": null}}}]}